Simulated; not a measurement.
{"fragment": "F", "formula": "F", "covered_by": "SiCl*, 4 in the cell, or 2.6 a nm²", "face": "TaSi₂(10-12)", "about": "Part of a network of reactions for the thermal atomic layer deposition of TaSi2 on itself. The slab was cut from the crystal at rev-vdW-DF2's lattice (a = 4.800, c = 6.586 Å), and is 7.6 Å thick, with its lowest 52% of atoms held and Si outermost. In rev-vdW-DF2 it had the lowest surface energy of 24 endings of 6 low-index faces that aren't polar, each in its smallest cell, at chemical potentials midway between those of the film's equilibria with its two neighbouring solids. In rev-vdW-DF2's tests of this slab with Cl, CO and an adatom, a finer k-mesh than the energies' moved an energy of adsorption by up to 0.009 eV (0.6%), a wider cell (where the site was the same) by 0.01 eV (0.7%), and more held layers by 0.06 eV (3.8%), where the percentages are of those energies' mean size.", "method": "Plane-wave PAW DFT in our DFT code. rev-vdW-DF2 made the structures and vibrations, from starts that learned potentials proposed, and r²SCAN+rVV10, optB88-vdW and RPBE are single points on those structures. optB88-vdW is close kin to rev-vdW-DF2, so their agreement shows little. RPBE has no dispersion, so it binds large fragments too weakly, to the slab and to each other. A star marks what is adsorbed. Energies are electronic, with no zero-point energy unless they say so. PET-MAD ran with D3 dispersion. The slab is Ta27Si60, with its lowest 45 atoms held, in a cell of 1.53 nm² by 25 Å, with a dipole correction. Its k-mesh is 2×2 shifted for structures and 3×3 shifted for energies, which are extrapolated from a Gaussian smearing of 0.2 eV. Each energy had a search for lower electronic states. rev-vdW-DF2's also tested for a magnet, and the other methods have spin only where it found one. In a bond or a structure the slab's atoms are marked (s) and the layer's (l), and z is from the slab's highest atom under the layer alone. Atoms count as bonded within 1.22 times the sum of their covalent radii plus 0.1 Å, and hollows of different stacking aren't told apart. Wavenumbers are with the slab held still, so by the reduced mass the stretch of a bond to one of its atoms is too low, by up to about half where that atom is much the lighter. The layer is held still too, so the stretch of a heavy atom's bond to one of its light atoms can be several times too low. The layer's copies are spectators, and whatever the equation names is added to them. Every structure has that same count, which stay whole on the slab but are arranged anew, and its energy is taken against the layer alone, as its own search arranged it, which needn't be the lowest way. What is added can squeeze the spectators into the rest of a small cell, which can cost more than on a wide face at this coverage. Only a metal atom that is added, bare or in a complex, may bond to spectators, and not if one of its ligands is their like. Any other bond to one counts as another species, and so as another step. Whether such a layer would form, or last at a process's temperature, isn't tested here.", "the_layer_alone_in_rev-vdW-DF2": {"copies_by_their_bonds": {"Si to 2 Si and 2 Ta": 4}}, "known_errors": ["Against 9 binding energies of H, O and small molecules on Ru, Rh and Ir, derived from measurements, the mean absolute error was 0.33 eV (29% of the mean size) in rev-vdW-DF2, 0.49 (43%) in r²SCAN+rVV10, 0.33 (29%) in optB88-vdW and 0.29 (25%) in RPBE. In rev-vdW-DF2, all of them were too strong. RPBE's error is mostly that of NH₃ and two alkanes, which it binds too weakly or not at all. In rev-vdW-DF2, 7 differences between them of over 0.2 eV (0.61 on average) were 25% off, and 100% had the right sign. So rev-vdW-DF2 missed our pass mark (0.2 eV and 25%, with differences under 50% off and 85% right in sign). Trends between faces are barely tested. No measured case had a halogen, a precursor or a large ligand, or was on Mo or a compound.", "That check is of clean faces. Among spectators only two values were checked, water's binding among O on Ru and CO's barrier to burning among O on Rh (with 0.44 of a layer, against the measured 0.5), and the mean absolute error was 0.18 eV (20% of the mean size) in rev-vdW-DF2, 0.33 (37%) in r²SCAN+rVV10, 0.18 (21%) in optB88-vdW and 0.27 (30%) in RPBE. These are too few for a pass.", "A lower arrangement may exist. A fragment that is no step's reactant has seldom had such a start.", "Of 161 random states and tops on covered faces, a search twice as long from another seed found one lower by over 0.1 eV for 29 (18%), by 1.12 eV at most, and only a higher one for 25. It found one for 1 of the 2 that had none.", "In 14 random cases with no spin in the narrower cells, VASP's r²SCAN+rVV10 gave the saddles' heights over their two ends within 0.008 eV of this program's on average (1.0% of their mean size), and 0.04 eV at worst."], "search": "The learned potential PET-MAD relaxed 62 starts, and then 32 changes to the lowest. Another learned potential relaxed the lowest again. DFT relaxed 5 of the proposed structures.", "reaction": "F(g) → F*", "its_energy_eV": {"covered": {"rev-vdW-DF2": -5.14, "r²SCAN+rVV10": -4.98, "optB88-vdW": -5.13, "RPBE": -4.75, "range": "0.39 eV, 8% of their mean size (0.16 eV without RPBE)", "signs": "agree"}, "clean": {"rev-vdW-DF2": -5.09, "r²SCAN+rVV10": -4.93, "optB88-vdW": -5.09, "RPBE": -4.71}}, "rise_from_the_clean_face_eV": {"rev-vdW-DF2": -0.04, "r²SCAN+rVV10": -0.05, "optB88-vdW": -0.04, "RPBE": -0.04, "range": "0.01 eV, of values near zero (0.01 eV without RPBE)", "signs": "agree"}, "in_rev-vdW-DF2": {"bonded": "F to 1 Si", "bonded_on_the_clean_face": "F to 1 Si", "bonds_to_the_slab_Å": {"F1–Si(s)": [1.63]}, "bader_charge_e": -0.87, "work_function_eV": {"the_layer_alone": 5.17, "with_it": 5.31}, "to_the_nearest_spectators_Å": ["F1–Si(l) 4.40", "F1–Si(l) 5.07", "F1–Cl(l) 6.38"], "structure_Å": "F1 0.00 0.00 1.67; Si(s) -0.39 0.26 0.11; Si(l) -0.34 -4.19 0.36; Si(l) -4.04 2.96 0.84; Cl(l) 5.66 2.84 2.44"}, "run_times": ["a search for a fragment's layers with the learned potential PET-MAD (129 atoms): 4,605 s on 16 vCPUs (AMD EPYC).", "anneals by molecular dynamics, and relaxations with a learned potential, and not DFT (95 atoms): 38 s on one shared H100.", "relaxations with a learned potential, and not DFT, 2 runs (95 to 96 atoms): 1 to 2 s each on one shared H100.", "rev-vdW-DF2 relaxation of a slab in our DFT code, 10 runs (95 to 96 atoms): 92 to 278 s each on 16 vCPUs (AMD EPYC, Intel Xeon).", "rev-vdW-DF2 single point on a slab in our DFT code, with a search for lower electronic states, 4 runs (95 to 96 atoms): 28 to 859 s each on 16 vCPUs (AMD EPYC, Intel Xeon).", "a search for a fragment's poses with the learned potential PET-MAD (88 atoms): 52 s on 16 vCPUs (AMD EPYC).", "a search for a fragment's poses among spectators with the learned potential PET-MAD (96 atoms): 238 s on 16 vCPUs (AMD EPYC).", "r²SCAN+rVV10 single point on a slab in our DFT code, with a search for lower electronic states, 2 runs (95 to 96 atoms): 244 to 612 s each on 16 vCPUs (AMD EPYC, Intel Xeon).", "optB88-vdW single point on a slab in our DFT code, with a search for lower electronic states, 2 runs (95 to 96 atoms): 77 to 109 s each on 16 vCPUs (AMD EPYC).", "RPBE single point on a slab in our DFT code, with a search for lower electronic states, 2 runs (95 to 96 atoms): 51 to 54 s each on 16 vCPUs (AMD EPYC).", "rev-vdW-DF2 force constants of an adsorbate by finite differences in our DFT code (96 atoms): 147 s on 16 vCPUs (AMD EPYC)."]}